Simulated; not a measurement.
{"formula": "ZrV(PO4)2", "space_group": "C2/m", "property": "orbital make-up of the electronic states", "method": {"name": "r²SCAN+U (U = 1 eV on V), with Löwdin's projections of the states", "program": "our DFT code", "known_error": "In our tests on eleven compounds of Cr to Ni, VASP's U, which acts on other orbitals than our DFT code's, gave the d states 1 to 9 points more of the valence edge, in one made the lowest empty state another band's, and moved the d states' centre up by up to 0.4 eV and the anion's p down by up to 0.6 in the five where those were compared, while another choice of orbitals often changes a share by 10 to 60% of itself."}, "notes": ["Our DFT code projects the states on free atoms' orbitals, made orthogonal by Löwdin's method, and our own script averages over energy, so counts and shares are approximate.", "A shell's centre is the mean energy of the middle 80% of its filled states, over all its element's atoms, and its marks are the means around their 10% and 90% points. Its count includes its share of the bonds, so a formally empty shell has one too.", "What a shell has below the lowest energy that is counted, as in the 2s bands of N, O and F, is left out, so its count can be short.", "Energies are from the valence-band top, and states are counted down to −12 eV. A shell may have gaps between its marks, so its centre is a mean and needn't be a level. Weight in a distant band can pull a mark far out, and the centre too.", "The U lowers the filled states of the shell that it acts on and raises the empty ones, so these figures depend on its size.", "The shares of the highest filled and the lowest empty state are means over any states that are degenerate with them. Those within 0.3 eV can differ, since a flatter band nearby can outweigh that state.", "The rest of the states lies in shells that aren't named, such as most elements' outer s, or in no orbital, as between the atoms. Most metals' empty p shells aren't projected on, so their neighbours' counts and shares take in part of that weight.", "The remaining notes are on the crystal's structure and ground state.", "In our tests on oxides, the gap in r²SCAN with a U missed measured ones by 0.5 eV on average, and was about as often too wide as too narrow.", "r²SCAN+U can choose the wrong magnetic order, or give one to a crystal that really has none."], "values": {"filled_shells": {"Zr 4d": {"electrons_per_atom": 1.7, "centre_eV": -6.9, "lower_mark_eV": -10.2, "upper_mark_eV": -3.8}, "V 3d": {"electrons_per_atom": 3.4, "centre_eV": -0.95, "lower_mark_eV": -5.8, "upper_mark_eV": 0.0}, "P 3p": {"electrons_per_atom": 1.0, "centre_eV": -7.91, "lower_mark_eV": -9.1, "upper_mark_eV": -5.1}, "O 2p": {"electrons_per_atom": 5.0, "centre_eV": -5.7, "lower_mark_eV": -9.1, "upper_mark_eV": -3.4}}, "shares_within_0.3_eV_of_the_valence_band_top_percent": {"V 3d": 88, "O 2p": 10, "P 3p": 1, "Zr 4d": 1, "the rest": 1}, "shares_within_0.3_eV_of_the_conduction_band_bottom_percent": {"Zr 4d": 81, "O 2p": 7, "V 3d": 5, "P 3p": 1, "the rest": 5}, "shares_of_the_highest_filled_state_percent": {"V 3d": 88, "O 2p": 10, "P 3p": 1, "the rest": 1}, "shares_of_the_lowest_empty_state_percent": {"Zr 4d": 83, "O 2p": 6, "V 3d": 4, "P 3p": 1, "the rest": 7}}, "structure": {"cell": {"a": 8.161, "b": 5.363, "c": 6.537, "beta": 90.92}, "sites": [["Zr", "2a", 0, 0, 0], ["V", "2c", 0, 0, 0.5], ["P", "4i", 0.3502, 0, 0.7421], ["O", "4i", 0.2441, 0, 0.9347], ["O", "4i", 0.2528, 0, 0.5479], ["O", "8j", 0.0369, 0.2635, 0.2411]], "relaxed_in": "r²SCAN+U (U = 1 eV on V)", "starting_structure": "a calculated one from the Alexandria database"}, "ground_state": {"method": "r²SCAN+U", "program": "our DFT code", "energy_above_hull_meV_per_atom": 44, "magnetic_order": "antiferromagnetic"}, "run_times": {"this_property": ["Our DFT code, r²SCAN+U single point with density of states (24 atoms, 96 k-points, 832-point k-mesh for the density of states, spin-polarised): 2.0 min on 16 vCPUs (AMD EPYC)."]}}